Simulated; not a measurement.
{"formula": "Sc4Rh2Pt", "space_group": "R-3m", "property": "optical response and colour of a metal", "method": {"name": "r²SCAN", "program": "dft", "known_error": "In our tests on 21 metals, its reflectance near 633 nm missed the measured one by 4 percentage points in the median, but by 19 to 28 in copper, TiN and AuAl₂, and in an earlier test by 38 in VN."}, "notes": ["The spectrum is that of independent particles, without local fields or spin–orbit coupling. The free electrons' damping isn't calculated, but taken as 0.1 eV. The transitions between bands are smeared by 0.1 eV, and their lifetimes, which would smooth peaks and dips, are left out.", "A reflectance is a flat surface's at normal incidence, and the colour is that of its mirror reflection in daylight. They and ε are means over polarisations. The film is free-standing and has that mean ε, and the sunlight is AM1.5G. The sphere is far smaller than the wavelength, and a value for a range is a mean over photon energy.", "The lowest plasmon is taken as the first energy at which ε₁ rises through zero with an ε₂ under 2, or under 5 if that zero is sharp. The strongest peak of energy loss can lie far higher. Over 8 eV ε₁ often grazes zero, so the plasmon can be many eV wide, and another zero could have counted. Its energy hasn't been tested against measurement."], "structure": {"cell": {"a": 4.531, "c": 22.219}, "sites": [["Sc", "6c", 0, 0, 0.1275], ["Sc", "6c", 0, 0, 0.379], ["Rh", "6c", 0, 0, 0.252], ["Pt", "3a", 0, 0, 0]], "relaxed_in": "r²SCAN", "starting_structure": "a calculated one from the Alexandria database"}, "values": {"unscreened_plasma_energy_of_free_electrons_eV": 4.06, "polarisation_of_plasmon_and_onset": "none, as they are those of the mean ε", "lowest_plasmon_eV": 11.09, "interband_onset_eV": null, "reflectance_percent": {"450 nm": 37, "550 nm": 57, "633 nm": 56, "650 nm": 56}, "permittivity_at_633_nm": {"ε1": -2.4, "ε2": 20}, "interband_ε2": {"0.5 eV": 24, "0.75 eV": 25, "1 eV": 33, "1.25 eV": 32, "1.5 eV": 26, "2 eV": 20, "3 eV": 8.5, "5 eV": 12}, "plasmonic_quality_−ε1/ε2_at_633_nm": 0.12, "colour_CIELAB": {"L*": 79, "a*": -5, "b*": 18, "C*": 19}, "sunlight_absorbed_by_an_opaque_piece_percent": 45, "daylight_through_a_10_nm_film_percent": 28, "width_of_hyperbolic_range_eV": 0.0, "absorption_of_a_small_sphere_in_water_um2_per_um3": {"400 to 700 nm": 20, "700 to 1350 nm": 5.1}, "mean_interband_ε2_from_800_to_2500_nm": 28}, "ground_state": {"method": "r²SCAN", "program": "dft", "energy_above_hull_meV_per_atom": 78, "magnetic_order": "none"}, "notes_on_the_results": {"notes": ["The free electrons' plasma energy is 4.06 eV (4.1 across c and 4.0 along c). The mean ε₁ first rises through zero at 0.71 eV, but with an ε₂ of 27 that is too damped to count as a plasmon. The lowest zero that is sharp, or has little loss, is the plasmon at 11.09 eV.", "Up to 8 eV, the mean ε₂ of the transitions between bands has local peaks of 33 at 1.1 eV and 16 at 4.1 eV. It is already over 1 at 0.3 eV, the lowest energy that is looked at, so no onset is given. A clear window, in which it stays under 1 just above the plasmon, is looked for only where the plasmon lies under 5 eV.", "At 633 nm, depending on the polarisation, it reflects 58% across c and 54% along c, a contrast of 4 points.", "Between 0.5 and 5 eV, a small sphere of it in water absorbs with its most prominent peak at 2.64 eV, where its cross-section for each volume is 30 μm² per μm³ and ε is −0.10 + 7.9i for the polarisation that absorbs most. By 5 eV that cross-section has risen further, to 46. The sphere's plasmon needs ε₁ near −3.5 and a small ε₂.", "From 4.40 eV to 4.66 eV, ε₁ is negative for one polarisation and positive for another, and that is the widest of several such stretches. But to count as hyperbolic it has to be larger in size than ε₂ in both, and no such range is 0.05 eV wide. Within that stretch it comes nearest at 4.52 eV, where ε is −2.0 + 13i across c and 1.0 + 13i along c."]}, "run_times": {"this_property": ["r²SCAN single point with independent-particle optics (7 atoms, 500 k-points, 123 bands, k·p interpolation between the k-points): 2.0 min on 4 vCPUs (Intel Xeon)."]}}